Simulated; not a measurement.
{"formula": "Lu2O2Se", "space_group": "P6_3/mmc", "property": "effective masses", "method": {"name": "r²SCAN without spin–orbit coupling or phonons, as the bare bands' conductivity masses, averaged over each edge's carriers at 300 K", "program": "The DFT code and BoltzTraP2 26.3.1", "known_error": "In our tests against HSE06 with spin–orbit coupling, r²SCAN's mean masses were 8% off for the electrons of 12 semiconductors and 13% off for the holes of nine, which were mostly too light."}, "notes": ["A carrier's mass is the harmonic mean over directions.", "The distance to the next band is the least at one k-point, among the states within 0.1 eV of the edge.", "r²SCAN puts lutetium's filled 4f level too high, so it may form the valence top here or mix into it, where a real crystal's doesn't.", "The remaining notes are on the crystal's structure and ground state.", "The gap in r²SCAN is typically 20 to 30% too narrow, by our tests."], "structure": {"cell": {"a": 3.739, "c": 13.391}, "sites": [["Lu", "4f", "1/3", "2/3", 0.1041], ["O", "4f", "1/3", "2/3", 0.5632], ["Se", "2b", 0, 0, 0.25]], "relaxed_in": "r²SCAN", "starting_structure": "a calculated one from the Alexandria database"}, "values": {"electron_mass_mₑ": 0.46, "electron_masses_by_direction_mₑ": {"in the ab plane": 0.45, "along c": 0.47}, "electron_density_of_states_mass_mₑ": 0.47, "effective_density_of_conduction_states_at_300_K_per_cm3": 8e+18, "conduction_bottom_at": "Γ", "distance_to_the_next_conduction_band_eV": 0.68, "hole_mass_mₑ": 0.9, "hole_masses_by_direction_mₑ": {"in the ab plane": 0.64, "along c": 4.8}, "hole_density_of_states_mass_mₑ": 1.9, "effective_density_of_valence_states_at_300_K_per_cm3": 6.7e+19, "valence_top_at": "Γ", "distance_to_the_next_valence_band_eV": 0.0}, "ground_state": {"method": "r²SCAN", "program": "dft", "energy_above_hull_meV_per_atom": 0, "magnetic_order": "none"}, "notes_on_the_results": {"notes": ["Two bands meet at the valence top, to within 5 meV."]}, "run_times": {"this_property": ["r²SCAN single point with band energies, 4 runs (10 atoms, 72 k-points): from 17 s (bands at 32 k-points) to 40 s (bands at 118 k-points) on 4 vCPUs (Intel Xeon), summing to 1.8 min.", "r²SCAN single point with band energies, 2 runs (10 atoms, 72 k-points, bands at 320 k-points): 12 to 28 s each on 16 vCPUs (Intel Xeon).", "BoltzTraP2, band interpolation and Boltzmann transport (10 atoms, 6 bands, 306 irreducible k-points): 25 s on 4 vCPUs (AMD EPYC).", "Together these used 19 vCPU-minutes."]}}